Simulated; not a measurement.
{"formula": "ZrNi5", "space_group": "F-43m", "property": "relaxed structure and ground state", "method": {"name": "r²SCAN", "program": "VASP 6.6.1", "in_general": "The crystal is relaxed with density functional theory in VASP, a plane-wave PAW code, using r²SCAN, a meta-GGA functional, with spin. DFT starts from a learned potential's guess (PET-MAD or PET-OMat) where that lies near the starting structure, and from the starting structure too where the guess goes far. A few collinear magnetic orders are tried wherever a moment survives, and the relaxation keeps the starting symmetry unless such an order lowers it. All this is at 0 K, for perfectly ordered crystals, without zero-point energy, spin–orbit coupling, a Hubbard U or long-range dispersion forces. VASP gives the energies, forces and stresses, and our own optimiser moves the atoms and the cell, with the stress corrected for the finite cutoff.", "caveats": ["In our tests r²SCAN made most magnetic metals' net moments too large, a few by over half. A weak moment can be several times too large, and even a large one may not be real."]}, "notes": ["In our tests r²SCAN made most magnetic metals' net moments too large, a few by over half. A weak moment can be several times too large, and even a large one may not be real."], "structure": {"cell": {"a": 6.646}, "sites": [["Zr", "4a", 0, 0, 0], ["Ni", "4c", 0.25, 0.25, 0.25], ["Ni", "16e", 0.6235, 0.6235, 0.6235]], "relaxed_in": "r²SCAN", "starting_structure": "a calculated one from the Materials Project", "before_relaxation": {"space_group": "F-43m", "cell": {"a": 6.648}, "sites": [["Zr", "4a", 0, 0, 0], ["Ni", "4c", 0.25, 0.25, 0.25], ["Ni", "16e", 0.6235, 0.6235, 0.6235]]}}, "values": {"volume_Å3_per_atom": 12.23, "density_g_per_cm3": 8.7, "formation_energy_eV_per_atom": -0.302, "cohesive_energy_eV_per_atom": 5.11, "band_gap_eV": 0.0, "magnetic_order": "ferromagnetic", "net_spin_moment_μB_per_formula_unit": 1.57, "largest_atomic_spin_moment_μB": 0.71}, "notes_on_the_results": {"notes": ["Relaxed ZrNi₅: space group F-43m, 6 atoms in the primitive cell, 12.23 Å³ per atom, 8.70 g/cm³", "Neighbours: Zr has 16 Ni (12 at 2.76 and 4 at 2.88 Å). Ni1 has 12 Ni at 2.75 Å and 4 Zr at 2.88 Å. Ni2 has 9 Ni (3 at 2.32, 3 at 2.38 and 3 at 2.75 Å) and 3 Zr at 2.76 Å [icosahedron].", "Formation energy: −0.302 eV per atom, from ω-Zr (space group P6/mmm, lower in r²SCAN than its usual form) and ferromagnetic fcc Ni (space group Fm-3m).", "Magnetism: ferromagnetic, with a net moment of 1.57 μB per formula unit (μ₀M = 0.249 T). The moments within atomic spheres, whose radii are about 0.4 of each atom's shortest bond and so grow with it, are Zr −0.12, Ni1 0.71, Ni2 0.32 μB.", "This is the lowest state found from 11 collinear starts. On the structure relaxed from parallel spins, rougher runs with fewer k-points give the states these energies in meV per magnetic atom, by the share of pairs that are opposed: parallel, 0; 1/3 of Ni1–Ni2 at 2.75 Å and half of Ni1–Ni1 at 4.70 Å (0.2 to 0.6 μB on only 4/5 of the Ni), +59; 2/3 of Ni1–Ni1 at 4.70 Å (0.6 μB on only 1/5 of the Ni), +64. With each relaxed and with the full k-points, the best other state lies 67 meV per magnetic atom higher. The list leaves out the state without moments, which lies at +68. The atoms that count as magnetic here are 1/5 of the Ni.", "Band gap (r²SCAN): none, so it is a metal. The density of states at the Fermi level, averaged over about 0.1 eV, is 0.66 per eV per atom. Its spin polarisation is 63%, in favour of the minority spin."]}, "run_times": {"this_calculation": ["VASP, r²SCAN single point, 12 runs: from 73 s (6 atoms, 7×7×7 k-mesh, light settings) to 22 min (6 atoms, 7×7×7 k-mesh, spin-polarised, light settings) on 4 vCPUs (Intel Xeon), summing to 86 min.", "VASP, r²SCAN single point, 6 runs (12 atoms, spin-polarised): from 6.0 min to 42 min (both of those: 256 k-points, light settings) on 16 vCPUs, summing to 98 min.", "The learned potential PET-OMat, finite-difference Hessian to precondition DFT's relaxation, 3 runs: from 10 s (6 atoms) to 15 s (12 atoms) on 4 vCPUs (Intel Xeon), summing to 39 s.", "VASP, r²SCAN relaxation, 3 runs (spin-polarised, 2 steps): from 3.7 min (6 atoms, 7×7×7 k-mesh) to 11 min (12 atoms, 196 k-points) on 16 vCPUs, summing to 25 min.", "VASP, r²SCAN single point with band energies (6 atoms, 864 k-points, bands at 68 k-points, spin-polarised): 7.5 min on 16 vCPUs (AMD EPYC).", "Together these used 41 vCPU-hours."]}}